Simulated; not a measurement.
{"formula": "Hf4TiRu5", "space_group": "P4/mmm", "property": "relaxed structure and formation energy", "method": {"name": "r²SCAN", "program": "dft", "known_error": "On alloys and other crystals with few anions or none in our tests, it missed measured formation enthalpies by 0.05 eV per atom and volumes by 1.5% on average. Its competing phases and elements may have used any of our builds. Put on one zero, their energies agreed within 0.13 meV per atom in nine of ten, but about one magnetic run in fifty ended in another state."}, "notes": ["A learned potential took the relaxation's first steps, and DFT finished it. No distortion of lower symmetry was looked for, except any that an order of spins or orbitals brings, so the crystal may be unstable against one.", "The values with spin–orbit coupling rest on a further run, with no atom moved. All the others leave it out.", "The hull is built from a list of measured and predicted phases of these elements, in the same method. Most of those were relaxed by a learned potential and then loosely by DFT, which in a few left the potential's cell as it was.", "In our tests the cohesive energies of 22 transition metals missed by 0.4 eV per atom on average, and a compound carries its elements' errors in proportion.", "The states at the Fermi level are averaged over about 0.1 eV.", "A label such as Hf1 counts that element's sites, in the structure's order.", "The formation energy is relative to hcp Hf, ω-Ti (lower in r²SCAN than its usual form) and hcp Ru.", "Our list of phases has no other structure of this formula, so none was compared."], "values": {"formation_energy_eV_per_atom": -0.84, "energy_above_hull_meV_per_atom": 19, "cohesive_energy_eV_per_atom": 7.0, "band_gap_eV": 0.0, "states_at_fermi_level_per_eV_per_atom": 0.19, "unenhanced_sommerfeld_coefficient_mJ_per_K2_per_mol_of_atoms": 0.45, "density_g_per_cm3": 12.84, "volume_Å3_per_atom": 16.38, "magnetic_order": "none", "formation_energy_with_spin_orbit_eV_per_atom": -0.848, "band_gap_with_spin_orbit_eV": 0.0, "states_at_fermi_level_with_spin_orbit_per_eV_per_atom": 0.19, "dimensions_of_bonding": 3, "is_polar": false, "nearest_neighbours_Å": {"Ti–Ru": 2.71, "Hf–Ru": 2.78}, "neighbours": {"Hf1": "8 Ru (4 at 2.78 and 4 at 2.79 Å), 1 Ti at 3.12 Å and 5 Hf (4 at 3.20 and 1 at 3.25 Å)", "Hf2": "8 Ru (4 at 2.78 and 4 at 2.79 Å) and 6 Hf (4 at 3.20 and 2 at 3.25 Å)", "Ti": "8 Ru at 2.71 Å, 2 Hf at 3.12 Å and 4 Ti at 3.20 Å", "Ru1": "8 Hf at 2.79 Å and 6 Ru (4 at 3.20 and 2 at 3.25 Å)", "Ru2": "4 Ti at 2.71 Å, 4 Hf at 2.78 Å and 6 Ru (1 at 3.00, 4 at 3.20 and 1 at 3.25 Å)", "Ru3": "8 Hf (4 at 2.78 and 4 at 2.79 Å) and 6 Ru (4 at 3.20 and 2 at 3.25 Å)"}, "lowest_mixture_of_other_formulas": [{"formula": "HfRu", "space_group": "Pm-3m", "share_of_atoms": 0.8, "formation_energy_eV_per_atom": -0.864, "structure_is_from": "the Materials Project"}, {"formula": "TiRu", "space_group": "Pm-3m", "share_of_atoms": 0.2, "formation_energy_eV_per_atom": -0.839, "structure_is_from": "the Materials Project"}], "energy_above_that_mixture_meV_per_atom": 19}, "structure": {"cell": {"a": 3.2, "c": 16.004}, "sites": [["Hf", "2g", 0, 0, 0.1952], ["Hf", "2g", 0, 0, 0.3983], ["Ti", "1a", 0, 0, 0], ["Ru", "1d", 0.5, 0.5, 0.5], ["Ru", "2h", 0.5, 0.5, 0.0937], ["Ru", "2h", 0.5, 0.5, 0.297]], "relaxed_in": "r²SCAN", "before_relaxation": {"source": "a calculated one from the Alexandria database", "space_group": "P4/mmm", "cell": {"a": 3.211, "c": 16.065}, "sites": [["Hf", "2g", 0, 0, 0.1949], ["Hf", "2g", 0, 0, 0.3982], ["Ti", "1a", 0, 0, 0], ["Ru", "1d", 0.5, 0.5, 0.5], ["Ru", "2h", 0.5, 0.5, 0.094], ["Ru", "2h", 0.5, 0.5, 0.2972]]}}, "notes_on_the_results": {"notes": ["No lower state came from starting with parallel or opposed spins.", "Its electrons could fill whole bands, but these overlap the next by at least 1.38 eV."]}, "run_times": {"relaxation_and_ground_state": ["The learned potential PET-MAD, first guess at the structure, which DFT may not use (10 atoms): 11 s on 4 vCPUs (AMD EPYC).", "r²SCAN single point, 6 runs (10 atoms): from 11 s (50 k-points, spin-polarised) to 31 s (256 k-points, spin-polarised, light settings) on 4 vCPUs, summing to 1.9 min.", "r²SCAN single point, 4 runs (20 atoms, 128 k-points, spin-polarised, light settings): 13 to 16 s each on 16 vCPUs (AMD EPYC), summing to 60 s.", "r²SCAN relaxation, 2 runs (10 atoms): 12 s (256 k-points, 6 steps) and 13 s (512 k-points, 4 steps) on 16 vCPUs (AMD EPYC).", "r²SCAN single point with band energies (10 atoms, 288 k-points, bands at 162 k-points): 13 s on 16 vCPUs (AMD EPYC).", "r²SCAN single point with density of states (10 atoms, 162 k-points, 1,296-point k-mesh for the density of states): 20 s on 4 vCPUs (Intel Xeon).", "r²SCAN+SOC single point with density of states (10 atoms, 162 k-points, 1,296-point k-mesh for the density of states): 36 s on 16 vCPUs (AMD EPYC).", "Together these used 45 vCPU-minutes."]}}